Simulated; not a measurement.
{"material": "amorphous Y₀.₆Hf₀.₄O₁.₇ on GaN", "family": "amorphous insulators on GaN and silicon carbide", "design": {"channel": "GaN", "host": "Y", "guest": "Hf", "share": 0.4, "nitrogen": 0}, "what": "one periodic stack of amorphous Y₀.₆Hf₀.₄O₁.₇ and GaN(0001), with two interfaces", "formula": "Ga120Hf16Y24H18N120O77", "method": "Quenched from the melt with the learned potential PET-MAD, and partly relaxed in r²SCAN with the channel's inner planes held. The barriers use this stack's line-up, HSE06 edges for the channel, and dielectric-dependent PBE0 edges for the vibrating glass. The channel is two mirrored halves, whose backs are capped with hydrogen and face each other across a gap.", "check_against_measurements": {"summary": "Barriers for holes were compared with 18 photoemission values from three groups, mostly of simple oxides on GaN. A change of insulator within one group's values was 0.63 eV off, against 1.03 eV for predicting no change, but among the metal oxides alone it was hardly better than predicting no change. Barriers for electrons failed the same check (1.6 eV off, no better than no change), and oxynitrides, the interface's own dipole and the other properties are unchecked.", "properties": {"barrier for holes": {"bar": "missed, with an error in a change of 0.63 eV, where 0.5 was allowed and predicting no change gives 1.03", "least_change_taken_as_resolved": "0.65 eV"}}, "failed": {"barrier for electrons": "an error in a change of 1.63 eV, against a bar of 0.50 and 1.60 for predicting no change"}}, "known_limit": "Against 12 measured cases on GaN and SiC, ten of this method's conduction edges were within about 0.8 eV, as often high as low. MgO's was about 3 eV too low, and that of an oxide of Al and Ti 1.5 eV too high. So a change in the barrier for electrons between insulators was no better than predicting none.", "caveats": ["By our own rule, a cell is partly crystallised if its cations' strongest Bragg peak is over half a perfect crystal's. Glassy ones have 0.15 to 0.4 of it, and some lie between.", "The hybrid's gaps of these glasses can miss those of real films by about 2 eV either way. Silica's is 9.9 eV against a measured 8.9 (Afanas'ev and Stesmans, 2000), and MgO's barriers on GaN are 2.3 eV for holes and 0.1 for electrons, against a measured 1.2 and 2.8 (Supardan and colleagues, 2019)."], "quench_ps": 13.8, "partly_crystallised": false, "strongest_bragg_peak_of_the_cations": 0.288, "barriers_ev": {"electrons": 1.345, "holes": 1.496}, "r2scan_gap_at_one_k_point_ev": 2.417, "largest_force_left_ev_angstrom": 0.054, "structure_from_learned_potential": {"lattice_angstrom": [[9.567, 5.524, 0.0], [-9.567, 5.524, 0.0], [0.0, 0.0, 47.386]], "sites_fractional": [["Ga", 0.0021, 0.4965, 0.5923], ["Ga", 0.1624, 0.8277, 0.5899], ["Ga", 0.0003, 0.999, 0.5935], ["Ga", 0.1669, 0.334, 0.5924], ["Ga", 0.3357, 0.671, 0.5938], ["Ga", 0.3271, 0.1608, 0.5919], ["Ga", 0.499, 0.502, 0.591], ["Ga", 0.6671, 0.8393, 0.5911], ["Ga", 0.4966, 0.0014, 0.5918], ["Ga", 0.6734, 0.333, 0.5898], ["Ga", 0.8331, 0.6666, 0.5928], ["Ga", 0.8391, 0.1649, 0.5933], ["N", 0.168, 0.6629, 0.5784], ["N", 0.3295, 0.9972, 0.5778], ["N", 0.1649, 0.1659, 0.5787], ["N", 0.3323, 0.5028, 0.5788], ["N", 0.4986, 0.8351, 0.5783], ["N", 0.4996, 0.3309, 0.5793], ["N", 0.668, 0.6696, 0.5793], ["N", 0.8367, 0.0007, 0.5782], ["N", 0.6696, 0.1626, 0.5788], ["N", 0.8375, 0.5037, 0.5783], ["N", 0.9971, 0.8329, 0.5784], ["N", 0.0004, 0.3319, 0.5783], ["Ga", 0.1673, 0.6656, 0.5374], ["Ga", 0.3331, 0.9999, 0.537], ["Ga", 0.166, 0.1664, 0.5376], ["Ga", 0.3325, 0.5006, 0.5376], ["Ga", 0.4992, 0.8331, 0.5374], ["Ga", 0.4995, 0.3326, 0.5375], ["Ga", 0.6674, 0.6674, 0.5375], ["Ga", 0.8345, 0.0007, 0.5374], ["Ga", 0.6674, 0.1653, 0.5374], ["Ga", 0.8347, 0.5013, 0.5372], ["Ga", 0.9992, 0.8337, 0.5374], ["Ga", 1.0, 0.333, 0.5374], ["N", 0.0, 0.5, 0.5238], ["N", 0.1667, 0.8333, 0.5238], ["N", 0.0, 0.0, 0.5238], ["N", 0.1667, 0.3333, 0.5238], ["N", 0.3333, 0.6667, 0.5238], ["N", 0.3333, 0.1667, 0.5238], ["N", 0.5, 0.5, 0.5238], ["N", 0.6667, 0.8333, 0.5238], ["N", 0.5, 0.0, 0.5238], ["N", 0.6667, 0.3333, 0.5238], ["N", 0.8333, 0.6667, 0.5238], ["N", 0.8333, 0.1667, 0.5238], ["Ga", 0.0, 0.5, 0.4825], ["Ga", 0.1667, 0.8333, 0.4825], ["Ga", 0.0, 0.0, 0.4825], ["Ga", 0.1667, 0.3333, 0.4825], ["Ga", 0.3333, 0.6667, 0.4825], ["Ga", 0.3333, 0.1667, 0.4825], ["Ga", 0.5, 0.5, 0.4825], ["Ga", 0.6667, 0.8333, 0.4825], ["Ga", 0.5, 0.0, 0.4825], ["Ga", 0.6667, 0.3333, 0.4825], ["Ga", 0.8333, 0.6667, 0.4825], ["Ga", 0.8333, 0.1667, 0.4825], ["N", 0.1667, 0.6667, 0.469], ["N", 0.3333, 1.0, 0.469], ["N", 0.1667, 0.1667, 0.469], ["N", 0.3333, 0.5, 0.469], ["N", 0.5, 0.8333, 0.469], ["N", 0.5, 0.3333, 0.469], ["N", 0.6667, 0.6667, 0.469], ["N", 0.8333, 1.0, 0.469], ["N", 0.6667, 0.1667, 0.469], ["N", 0.8333, 0.5, 0.469], ["N", 0.0, 0.8333, 0.469], ["N", 1.0, 0.3333, 0.469], ["Ga", 0.1667, 0.6667, 0.4277], ["Ga", 0.3333, 1.0, 0.4277], ["Ga", 0.1667, 0.1667, 0.4277], ["Ga", 0.3333, 0.5, 0.4277], ["Ga", 0.5, 0.8333, 0.4277], ["Ga", 0.5, 0.3333, 0.4277], ["Ga", 0.6667, 0.6667, 0.4277], ["Ga", 0.8333, 1.0, 0.4277], ["Ga", 0.6667, 0.1667, 0.4277], ["Ga", 0.8333, 0.5, 0.4277], ["Ga", 0.0, 0.8333, 0.4277], ["Ga", 1.0, 0.3333, 0.4277], ["N", 0.0, 0.5, 0.4142], ["N", 0.1667, 0.8333, 0.4142], ["N", 0.0, 0.0, 0.4142], ["N", 0.1667, 0.3333, 0.4142], ["N", 0.3333, 0.6667, 0.4142], ["N", 0.3333, 0.1667, 0.4142], ["N", 0.5, 0.5, 0.4142], ["N", 0.6667, 0.8333, 0.4142], ["N", 0.5, 0.0, 0.4142], ["N", 0.6667, 0.3333, 0.4142], ["N", 0.8333, 0.6667, 0.4142], ["N", 0.8333, 0.1667, 0.4142], ["Ga", 0.0, 0.5, 0.3729], ["Ga", 0.1667, 0.8333, 0.3729], ["Ga", 0.0, 0.0, 0.3729], ["Ga", 0.1667, 0.3333, 0.3729], ["Ga", 0.3333, 0.6667, 0.3729], ["Ga", 0.3333, 0.1667, 0.3729], ["Ga", 0.5, 0.5, 0.3729], ["Ga", 0.6667, 0.8333, 0.3729], ["Ga", 0.5, 0.0, 0.3729], ["Ga", 0.6667, 0.3333, 0.3729], ["Ga", 0.8333, 0.6667, 0.3729], ["Ga", 0.8333, 0.1667, 0.3729], ["N", 0.1667, 0.6667, 0.3594], ["N", 0.3333, 1.0, 0.3594], ["N", 0.1667, 0.1667, 0.3594], ["N", 0.3333, 0.5, 0.3594], ["N", 0.5, 0.8333, 0.3594], ["N", 0.5, 0.3333, 0.3594], ["N", 0.6667, 0.6667, 0.3594], ["N", 0.8333, 1.0, 0.3594], ["N", 0.6667, 0.1667, 0.3594], ["N", 0.8333, 0.5, 0.3594], ["N", 0.0, 0.8333, 0.3594], ["N", 1.0, 0.3333, 0.3594], ["H", 0.3333, 1.0, 0.3378], ["H", 0.1667, 0.1667, 0.3378], ["H", 0.3333, 0.5, 0.3378], ["H", 0.5, 0.8333, 0.3378], ["H", 0.6667, 0.6667, 0.3378], ["H", 0.6667, 0.1667, 0.3378], ["H", 0.8333, 0.5, 0.3378], ["H", 0.0, 0.8333, 0.3378], ["H", 1.0, 0.3333, 0.3378], ["Ga", 0.0006, 0.5008, 0.9997], ["Ga", 0.1674, 0.8301, 0.9983], ["Ga", 0.0012, 0.9992, 1.0], ["Ga", 0.1698, 0.3339, 0.9991], ["Ga", 0.3326, 0.6647, 0.002], ["Ga", 0.3301, 0.1633, 0.9999], ["Ga", 0.5031, 0.4989, 0.0006], ["Ga", 0.6668, 0.8266, 0.0016], ["Ga", 0.4989, 0.9973, 0.0011], ["Ga", 0.6703, 0.3355, 0.9984], ["Ga", 0.8371, 0.6641, 0.0008], ["Ga", 0.8303, 0.166, 0.0003], ["N", 0.1661, 0.6656, 0.0141], ["N", 0.3302, 0.9965, 0.0136], ["N", 0.1652, 0.1665, 0.0133], ["N", 0.335, 0.498, 0.0139], ["N", 0.5021, 0.8314, 0.014], ["N", 0.4994, 0.3305, 0.013], ["N", 0.6698, 0.6627, 0.0146], ["N", 0.8332, 0.9989, 0.0133], ["N", 0.6654, 0.166, 0.0135], ["N", 0.8347, 0.4979, 0.0141], ["N", 0.0033, 0.8341, 0.0128], ["N", 0.0012, 0.3324, 0.0124], ["Ga", 0.1661, 0.6668, 0.0549], ["Ga", 0.3323, 0.9991, 0.0546], ["Ga", 0.1667, 0.167, 0.0546], ["Ga", 0.3335, 0.4993, 0.0549], ["Ga", 0.5004, 0.8334, 0.0551], ["Ga", 0.5003, 0.3328, 0.0543], ["Ga", 0.6671, 0.6658, 0.0553], ["Ga", 0.8337, 0.0003, 0.0546], ["Ga", 0.6666, 0.1671, 0.0546], ["Ga", 0.8333, 0.4992, 0.0548], ["Ga", 0.0011, 0.8336, 0.0544], ["Ga", 0.0005, 0.3336, 0.0542], ["N", 0.0, 0.5, 0.0683], ["N", 0.1667, 0.8333, 0.0683], ["N", 0.0, 0.0, 0.0683], ["N", 0.1667, 0.3333, 0.0683], ["N", 0.3333, 0.6667, 0.0683], ["N", 0.3333, 0.1667, 0.0683], ["N", 0.5, 0.5, 0.0683], ["N", 0.6667, 0.8333, 0.0683], ["N", 0.5, 0.0, 0.0683], ["N", 0.6667, 0.3333, 0.0683], ["N", 0.8333, 0.6667, 0.0683], ["N", 0.8333, 0.1667, 0.0683], ["Ga", 0.0, 0.5, 0.1096], ["Ga", 0.1667, 0.8333, 0.1096], ["Ga", 0.0, 0.0, 0.1096], ["Ga", 0.1667, 0.3333, 0.1096], ["Ga", 0.3333, 0.6667, 0.1096], ["Ga", 0.3333, 0.1667, 0.1096], ["Ga", 0.5, 0.5, 0.1096], ["Ga", 0.6667, 0.8333, 0.1096], ["Ga", 0.5, 0.0, 0.1096], ["Ga", 0.6667, 0.3333, 0.1096], ["Ga", 0.8333, 0.6667, 0.1096], ["Ga", 0.8333, 0.1667, 0.1096], ["N", 0.1667, 0.6667, 0.1231], ["N", 0.3333, 1.0, 0.1231], ["N", 0.1667, 0.1667, 0.1231], ["N", 0.3333, 0.5, 0.1231], ["N", 0.5, 0.8333, 0.1231], ["N", 0.5, 0.3333, 0.1231], ["N", 0.6667, 0.6667, 0.1231], ["N", 0.8333, 1.0, 0.1231], ["N", 0.6667, 0.1667, 0.1231], ["N", 0.8333, 0.5, 0.1231], ["N", 0.0, 0.8333, 0.1231], ["N", 1.0, 0.3333, 0.1231], ["Ga", 0.1667, 0.6667, 0.1644], ["Ga", 0.3333, 1.0, 0.1644], ["Ga", 0.1667, 0.1667, 0.1644], ["Ga", 0.3333, 0.5, 0.1644], ["Ga", 0.5, 0.8333, 0.1644], ["Ga", 0.5, 0.3333, 0.1644], ["Ga", 0.6667, 0.6667, 0.1644], ["Ga", 0.8333, 1.0, 0.1644], ["Ga", 0.6667, 0.1667, 0.1644], ["Ga", 0.8333, 0.5, 0.1644], ["Ga", 0.0, 0.8333, 0.1644], ["Ga", 1.0, 0.3333, 0.1644], ["N", 0.0, 0.5, 0.1779], ["N", 0.1667, 0.8333, 0.1779], ["N", 0.0, 0.0, 0.1779], ["N", 0.1667, 0.3333, 0.1779], ["N", 0.3333, 0.6667, 0.1779], ["N", 0.3333, 0.1667, 0.1779], ["N", 0.5, 0.5, 0.1779], ["N", 0.6667, 0.8333, 0.1779], ["N", 0.5, 0.0, 0.1779], ["N", 0.6667, 0.3333, 0.1779], ["N", 0.8333, 0.6667, 0.1779], ["N", 0.8333, 0.1667, 0.1779], ["Ga", 0.0, 0.5, 0.2192], ["Ga", 0.1667, 0.8333, 0.2192], ["Ga", 0.0, 0.0, 0.2192], ["Ga", 0.1667, 0.3333, 0.2192], ["Ga", 0.3333, 0.6667, 0.2192], ["Ga", 0.3333, 0.1667, 0.2192], ["Ga", 0.5, 0.5, 0.2192], ["Ga", 0.6667, 0.8333, 0.2192], ["Ga", 0.5, 0.0, 0.2192], ["Ga", 0.6667, 0.3333, 0.2192], ["Ga", 0.8333, 0.6667, 0.2192], ["Ga", 0.8333, 0.1667, 0.2192], ["N", 0.1667, 0.6667, 0.2327], ["N", 0.3333, 1.0, 0.2327], ["N", 0.1667, 0.1667, 0.2327], ["N", 0.3333, 0.5, 0.2327], ["N", 0.5, 0.8333, 0.2327], ["N", 0.5, 0.3333, 0.2327], ["N", 0.6667, 0.6667, 0.2327], ["N", 0.8333, 1.0, 0.2327], ["N", 0.6667, 0.1667, 0.2327], ["N", 0.8333, 0.5, 0.2327], ["N", 0.0, 0.8333, 0.2327], ["N", 1.0, 0.3333, 0.2327], ["H", 0.3333, 1.0, 0.2543], ["H", 0.1667, 0.1667, 0.2543], ["H", 0.3333, 0.5, 0.2543], ["H", 0.5, 0.8333, 0.2543], ["H", 0.6667, 0.6667, 0.2543], ["H", 0.6667, 0.1667, 0.2543], ["H", 0.8333, 0.5, 0.2543], ["H", 0.0, 0.8333, 0.2543], ["H", 1.0, 0.3333, 0.2543], ["O", 0.5001, 0.2628, 0.7364], ["O", 0.3092, 0.0905, 0.6995], ["O", 0.5319, 0.5556, 0.9086], ["Hf", 0.3514, 0.2855, 0.7118], ["O", 0.9282, 0.2123, 0.7506], ["Y", 0.1936, 0.9962, 0.7438], ["O", 0.3875, 0.2438, 0.9058], ["O", 0.1753, 0.7573, 0.9065], ["Hf", 0.9982, 0.645, 0.9321], ["O", 0.9154, 0.4549, 0.7993], ["O", 0.8538, 0.671, 0.9092], ["O", 0.9917, 0.4955, 0.9049], ["Hf", 0.8338, 0.0007, 0.9416], ["O", 0.6238, 0.3084, 0.7948], ["Hf", 0.5064, 0.073, 0.7086], ["O", 0.5581, 0.7253, 0.6742], ["Hf", 0.1142, 0.5312, 0.7871], ["O", 0.3141, 0.153, 0.9613], ["Y", 0.3524, 0.8196, 0.8232], ["O", 0.2106, 0.4291, 0.9078], ["Y", 0.7905, 0.8146, 0.658], ["O", 0.0006, 0.5054, 0.9608], ["O", 0.3995, 0.2217, 0.8496], ["O", 0.8386, 0.6695, 0.6336], ["O", 0.6909, 0.815, 0.9628], ["O", 0.4769, 0.9875, 0.9626], ["O", 0.5348, 0.753, 0.8063], ["Y", 0.2614, 0.9545, 0.6577], ["O", 0.7627, 0.4807, 0.7476], ["O", 0.9977, 0.0099, 0.9602], ["O", 0.4273, 0.5269, 0.856], ["O", 0.4757, 0.4857, 0.7393], ["O", 0.3604, 0.6896, 0.6334], ["Y", 0.7805, 0.5158, 0.8232], ["Hf", 0.5179, 0.8719, 0.6547], ["Hf", 0.5299, 0.6518, 0.7136], ["O", 0.332, 0.6647, 0.9632], ["O", 0.874, 0.1746, 0.6322], ["O", 0.7053, 0.6207, 0.7879], ["Hf", 0.3962, 0.1414, 0.8105], ["O", 0.3127, 0.5768, 0.7061], ["Y", 0.5066, 0.3207, 0.6462], ["O", 0.0672, 0.7728, 0.7452], ["O", 0.363, 0.929, 0.7379], ["O", 0.1949, 0.587, 0.8295], ["Y", 0.2012, 0.7157, 0.7205], ["Y", 0.049, 0.1426, 0.7781], ["O", 0.1054, 0.9945, 0.8939], ["Hf", 0.5643, 0.4202, 0.7691], ["Y", 0.7889, 0.3074, 0.7644], ["Y", 0.6894, 0.4573, 0.7049], ["O", 0.1889, 0.3518, 0.9593], ["O", 0.7365, 0.6793, 0.7077], ["Hf", 0.9833, 0.6325, 0.6522], ["Hf", 0.4815, 0.3952, 0.8747], ["O", 0.6725, 0.3384, 0.9603], ["O", 0.0673, 0.5085, 0.7445], ["Hf", 0.3406, 0.8333, 0.9359], ["Y", 0.3012, 0.0262, 0.8782], ["O", 0.1637, 0.3846, 0.7897], ["Hf", 0.0246, 0.1675, 0.6571], ["Y", 0.8617, 0.7381, 0.7481], ["O", 0.2302, 0.0849, 0.786], ["Y", 0.1707, 0.1577, 0.9282], ["Y", 0.7904, 0.2715, 0.6608], ["Y", 0.1072, 0.3596, 0.7212], ["O", 0.8571, 0.9787, 0.7979], ["O", 0.1347, 0.797, 0.6281], ["O", 0.9707, 0.9641, 0.7457], ["O", 0.2008, 0.2333, 0.7395], ["O", 0.8479, 0.66, 0.9619], ["O", 0.6665, 0.455, 0.8618], ["O", 0.6725, 0.8735, 0.6296], ["O", 0.9458, 0.2509, 0.6889], ["O", 0.17, 0.3322, 0.6313], ["Hf", 0.6999, 0.6636, 0.937], ["O", 0.5903, 0.2477, 0.6828], ["O", 0.7464, 0.8385, 0.9114], ["O", 0.2066, 0.2904, 0.6837], ["O", 0.6528, 0.0392, 0.6836], ["O", 0.3206, 0.1445, 0.6312], ["O", 0.8707, 0.7361, 0.8343], ["O", 0.4833, 0.021, 0.7989], ["O", 0.4695, 0.9915, 0.6307], ["O", 0.648, 0.1027, 0.7397], ["O", 0.2795, 0.9608, 0.8348], ["O", 0.1021, 0.7572, 0.6835], ["Y", 0.3705, 0.5225, 0.8123], ["O", 0.6161, 0.8255, 0.7359], ["Y", 0.8083, 0.0398, 0.7187], ["Y", 0.9996, 0.3443, 0.9328], ["O", 0.3958, 0.7885, 0.8642], ["O", 0.8617, 0.4829, 0.6808], ["O", 0.7339, 0.8542, 0.8547], ["O", 0.826, 0.1577, 0.9607], ["O", 0.4911, 0.4944, 0.6296], ["Y", 0.3384, 0.5038, 0.6572], ["Hf", 0.7399, 0.8027, 0.815], ["Hf", 0.3585, 0.5303, 0.9379], ["O", 0.9089, 0.9943, 0.6837], ["O", 0.3867, 0.8893, 0.6843], ["O", 0.9937, 0.9973, 0.6327], ["O", 0.6849, 0.329, 0.6281], ["O", 0.9976, 0.4871, 0.6314], ["O", 0.4301, 0.0026, 0.9101], ["Y", 0.5479, 0.7404, 0.8799], ["O", 0.2952, 0.7108, 0.7779], ["O", 0.4899, 0.4416, 0.6851], ["Y", 0.4984, 0.182, 0.9395], ["O", 0.4226, 0.366, 0.7991], ["Y", 0.5076, 0.8983, 0.7662], ["Y", 0.2007, 0.5965, 0.8809], ["Y", 0.9018, 0.8353, 0.8777], ["O", 0.9656, 0.1422, 0.9149], ["O", 0.1643, 0.8022, 0.9589], ["O", 0.5161, 0.5262, 0.9615], ["O", 0.3937, 0.7026, 0.9142]]}, "structure_after_r2scan": {"lattice_angstrom": [[9.567, 5.524, 0.0], [-9.567, 5.524, 0.0], [0.0, 0.0, 47.386]], "sites_fractional": [["Ga", 0.0016, 0.4979, 0.5925], ["Ga", 0.1621, 0.829, 0.5897], ["Ga", 0.0009, 0.0014, 0.5936], ["Ga", 0.167, 0.3356, 0.5923], ["Ga", 0.3356, 0.6727, 0.5938], ["Ga", 0.3276, 0.1626, 0.5916], ["Ga", 0.4984, 0.503, 0.5912], ["Ga", 0.6668, 0.8411, 0.5913], ["Ga", 0.4963, 0.0027, 0.5915], ["Ga", 0.6721, 0.3346, 0.5903], ["Ga", 0.8327, 0.6686, 0.5928], ["Ga", 0.8383, 0.1669, 0.5933], ["N", 0.1676, 0.6641, 0.5784], ["N", 0.329, 0.9984, 0.5777], ["N", 0.1652, 0.1679, 0.5787], ["N", 0.3324, 0.5044, 0.5789], ["N", 0.4988, 0.8366, 0.5783], ["N", 0.4996, 0.3327, 0.5791], ["N", 0.6674, 0.671, 0.5794], ["N", 0.8366, 0.0026, 0.5784], ["N", 0.6696, 0.1651, 0.5789], ["N", 0.8371, 0.5051, 0.5786], ["N", 0.9966, 0.8345, 0.5785], ["N", 0.0001, 0.3334, 0.5784], ["Ga", 0.1672, 0.6656, 0.5374], ["Ga", 0.333, 0.0, 0.5369], ["Ga", 0.166, 0.1666, 0.5376], ["Ga", 0.3326, 0.5008, 0.5377], ["Ga", 0.4993, 0.8332, 0.5374], ["Ga", 0.4995, 0.333, 0.5376], ["Ga", 0.6673, 0.6676, 0.5377], ["Ga", 0.8345, 0.001, 0.5376], ["Ga", 0.6676, 0.1658, 0.5376], ["Ga", 0.8347, 0.5015, 0.5374], ["Ga", 0.999, 0.8339, 0.5374], ["Ga", 0.9999, 0.3332, 0.5375], ["N", 0.0, 0.5, 0.5238], ["N", 0.1667, 0.8333, 0.5238], ["N", 0.0, 0.0, 0.5238], ["N", 0.1667, 0.3333, 0.5238], ["N", 0.3333, 0.6667, 0.5238], ["N", 0.3333, 0.1667, 0.5238], ["N", 0.5, 0.5, 0.5238], ["N", 0.6667, 0.8333, 0.5238], ["N", 0.5, 0.0, 0.5238], ["N", 0.6667, 0.3333, 0.5238], ["N", 0.8333, 0.6667, 0.5238], ["N", 0.8333, 0.1667, 0.5238], ["Ga", 0.0, 0.5, 0.4825], ["Ga", 0.1667, 0.8333, 0.4825], ["Ga", 0.0, 0.0, 0.4825], ["Ga", 0.1667, 0.3333, 0.4825], ["Ga", 0.3333, 0.6667, 0.4825], ["Ga", 0.3333, 0.1667, 0.4825], ["Ga", 0.5, 0.5, 0.4825], ["Ga", 0.6667, 0.8333, 0.4825], ["Ga", 0.5, 0.0, 0.4825], ["Ga", 0.6667, 0.3333, 0.4825], ["Ga", 0.8333, 0.6667, 0.4825], ["Ga", 0.8333, 0.1667, 0.4825], ["N", 0.1667, 0.6667, 0.469], ["N", 0.3333, 1.0, 0.469], ["N", 0.1667, 0.1667, 0.469], ["N", 0.3333, 0.5, 0.469], ["N", 0.5, 0.8333, 0.469], ["N", 0.5, 0.3333, 0.469], ["N", 0.6667, 0.6667, 0.469], ["N", 0.8333, 1.0, 0.469], ["N", 0.6667, 0.1667, 0.469], ["N", 0.8333, 0.5, 0.469], ["N", 0.0, 0.8333, 0.469], ["N", 1.0, 0.3333, 0.469], ["Ga", 0.1667, 0.6667, 0.4277], ["Ga", 0.3333, 1.0, 0.4277], ["Ga", 0.1667, 0.1667, 0.4277], ["Ga", 0.3333, 0.5, 0.4277], ["Ga", 0.5, 0.8333, 0.4277], ["Ga", 0.5, 0.3333, 0.4277], ["Ga", 0.6667, 0.6667, 0.4277], ["Ga", 0.8333, 1.0, 0.4277], ["Ga", 0.6667, 0.1667, 0.4277], ["Ga", 0.8333, 0.5, 0.4277], ["Ga", 0.0, 0.8333, 0.4277], ["Ga", 1.0, 0.3333, 0.4277], ["N", 0.0, 0.5, 0.4142], ["N", 0.1667, 0.8333, 0.4142], ["N", 0.0, 0.0, 0.4142], ["N", 0.1667, 0.3333, 0.4142], ["N", 0.3333, 0.6667, 0.4142], ["N", 0.3333, 0.1667, 0.4142], ["N", 0.5, 0.5, 0.4142], ["N", 0.6667, 0.8333, 0.4142], ["N", 0.5, 0.0, 0.4142], ["N", 0.6667, 0.3333, 0.4142], ["N", 0.8333, 0.6667, 0.4142], ["N", 0.8333, 0.1667, 0.4142], ["Ga", 0.0, 0.5, 0.3729], ["Ga", 0.1667, 0.8333, 0.3729], ["Ga", 0.0, 0.0, 0.3729], ["Ga", 0.1667, 0.3333, 0.3729], ["Ga", 0.3333, 0.6667, 0.3729], ["Ga", 0.3333, 0.1667, 0.3729], ["Ga", 0.5, 0.5, 0.3729], ["Ga", 0.6667, 0.8333, 0.3729], ["Ga", 0.5, 0.0, 0.3729], ["Ga", 0.6667, 0.3333, 0.3729], ["Ga", 0.8333, 0.6667, 0.3729], ["Ga", 0.8333, 0.1667, 0.3729], ["N", 0.1667, 0.6667, 0.3594], ["N", 0.3333, 1.0, 0.3594], ["N", 0.1667, 0.1667, 0.3594], ["N", 0.3333, 0.5, 0.3594], ["N", 0.5, 0.8333, 0.3594], ["N", 0.5, 0.3333, 0.3594], ["N", 0.6667, 0.6667, 0.3594], ["N", 0.8333, 1.0, 0.3594], ["N", 0.6667, 0.1667, 0.3594], ["N", 0.8333, 0.5, 0.3594], ["N", 0.0, 0.8333, 0.3594], ["N", 1.0, 0.3333, 0.3594], ["H", 0.3333, 1.0, 0.3378], ["H", 0.1667, 0.1667, 0.3378], ["H", 0.3333, 0.5, 0.3378], ["H", 0.5, 0.8333, 0.3378], ["H", 0.6667, 0.6667, 0.3378], ["H", 0.6667, 0.1667, 0.3378], ["H", 0.8333, 0.5, 0.3378], ["H", 0.0, 0.8333, 0.3378], ["H", 1.0, 0.3333, 0.3378], ["Ga", 0.0005, 0.5014, 0.9998], ["Ga", 0.1672, 0.8306, 0.9984], ["Ga", 0.0011, 0.9996, 0.0001], ["Ga", 0.17, 0.3346, 0.999], ["Ga", 0.3325, 0.6654, 0.0018], ["Ga", 0.3302, 0.1637, 0.9999], ["Ga", 0.5028, 0.4997, 0.0005], ["Ga", 0.6672, 0.8275, 0.0015], ["Ga", 0.4989, 0.9979, 0.0009], ["Ga", 0.6698, 0.3358, 0.9984], ["Ga", 0.8364, 0.6642, 0.0009], ["Ga", 0.8304, 0.1666, 0.0004], ["N", 0.1663, 0.6663, 0.014], ["N", 0.3304, 0.997, 0.0135], ["N", 0.1654, 0.1672, 0.0132], ["N", 0.335, 0.4988, 0.0137], ["N", 0.5023, 0.8319, 0.0138], ["N", 0.4992, 0.3314, 0.013], ["N", 0.6697, 0.6635, 0.0145], ["N", 0.8335, 0.9995, 0.0133], ["N", 0.6654, 0.1664, 0.0135], ["N", 0.8347, 0.4984, 0.0141], ["N", 0.0029, 0.8342, 0.0128], ["N", 0.0015, 0.3332, 0.0124], ["Ga", 0.1661, 0.6669, 0.0548], ["Ga", 0.3323, 0.9993, 0.0545], ["Ga", 0.1667, 0.1672, 0.0545], ["Ga", 0.3335, 0.4994, 0.0548], ["Ga", 0.5005, 0.8335, 0.055], ["Ga", 0.5002, 0.333, 0.0542], ["Ga", 0.6671, 0.6659, 0.0552], ["Ga", 0.8337, 0.0003, 0.0547], ["Ga", 0.6664, 0.1672, 0.0546], ["Ga", 0.8332, 0.4993, 0.0548], ["Ga", 0.001, 0.8336, 0.0544], ["Ga", 0.0006, 0.3337, 0.0542], ["N", 0.0, 0.5, 0.0683], ["N", 0.1667, 0.8333, 0.0683], ["N", 0.0, 0.0, 0.0683], ["N", 0.1667, 0.3333, 0.0683], ["N", 0.3333, 0.6667, 0.0683], ["N", 0.3333, 0.1667, 0.0683], ["N", 0.5, 0.5, 0.0683], ["N", 0.6667, 0.8333, 0.0683], ["N", 0.5, 0.0, 0.0683], ["N", 0.6667, 0.3333, 0.0683], ["N", 0.8333, 0.6667, 0.0683], ["N", 0.8333, 0.1667, 0.0683], ["Ga", 0.0, 0.5, 0.1096], ["Ga", 0.1667, 0.8333, 0.1096], ["Ga", 0.0, 0.0, 0.1096], ["Ga", 0.1667, 0.3333, 0.1096], ["Ga", 0.3333, 0.6667, 0.1096], ["Ga", 0.3333, 0.1667, 0.1096], ["Ga", 0.5, 0.5, 0.1096], ["Ga", 0.6667, 0.8333, 0.1096], ["Ga", 0.5, 0.0, 0.1096], ["Ga", 0.6667, 0.3333, 0.1096], ["Ga", 0.8333, 0.6667, 0.1096], ["Ga", 0.8333, 0.1667, 0.1096], ["N", 0.1667, 0.6667, 0.1231], ["N", 0.3333, 1.0, 0.1231], ["N", 0.1667, 0.1667, 0.1231], ["N", 0.3333, 0.5, 0.1231], ["N", 0.5, 0.8333, 0.1231], ["N", 0.5, 0.3333, 0.1231], ["N", 0.6667, 0.6667, 0.1231], ["N", 0.8333, 1.0, 0.1231], ["N", 0.6667, 0.1667, 0.1231], ["N", 0.8333, 0.5, 0.1231], ["N", 0.0, 0.8333, 0.1231], ["N", 1.0, 0.3333, 0.1231], ["Ga", 0.1667, 0.6667, 0.1644], ["Ga", 0.3333, 1.0, 0.1644], ["Ga", 0.1667, 0.1667, 0.1644], ["Ga", 0.3333, 0.5, 0.1644], ["Ga", 0.5, 0.8333, 0.1644], ["Ga", 0.5, 0.3333, 0.1644], ["Ga", 0.6667, 0.6667, 0.1644], ["Ga", 0.8333, 1.0, 0.1644], ["Ga", 0.6667, 0.1667, 0.1644], ["Ga", 0.8333, 0.5, 0.1644], ["Ga", 0.0, 0.8333, 0.1644], ["Ga", 1.0, 0.3333, 0.1644], ["N", 0.0, 0.5, 0.1779], ["N", 0.1667, 0.8333, 0.1779], ["N", 0.0, 0.0, 0.1779], ["N", 0.1667, 0.3333, 0.1779], ["N", 0.3333, 0.6667, 0.1779], ["N", 0.3333, 0.1667, 0.1779], ["N", 0.5, 0.5, 0.1779], ["N", 0.6667, 0.8333, 0.1779], ["N", 0.5, 0.0, 0.1779], ["N", 0.6667, 0.3333, 0.1779], ["N", 0.8333, 0.6667, 0.1779], ["N", 0.8333, 0.1667, 0.1779], ["Ga", 0.0, 0.5, 0.2192], ["Ga", 0.1667, 0.8333, 0.2192], ["Ga", 0.0, 0.0, 0.2192], ["Ga", 0.1667, 0.3333, 0.2192], ["Ga", 0.3333, 0.6667, 0.2192], ["Ga", 0.3333, 0.1667, 0.2192], ["Ga", 0.5, 0.5, 0.2192], ["Ga", 0.6667, 0.8333, 0.2192], ["Ga", 0.5, 0.0, 0.2192], ["Ga", 0.6667, 0.3333, 0.2192], ["Ga", 0.8333, 0.6667, 0.2192], ["Ga", 0.8333, 0.1667, 0.2192], ["N", 0.1667, 0.6667, 0.2327], ["N", 0.3333, 1.0, 0.2327], ["N", 0.1667, 0.1667, 0.2327], ["N", 0.3333, 0.5, 0.2327], ["N", 0.5, 0.8333, 0.2327], ["N", 0.5, 0.3333, 0.2327], ["N", 0.6667, 0.6667, 0.2327], ["N", 0.8333, 1.0, 0.2327], ["N", 0.6667, 0.1667, 0.2327], ["N", 0.8333, 0.5, 0.2327], ["N", 0.0, 0.8333, 0.2327], ["N", 1.0, 0.3333, 0.2327], ["H", 0.3333, 1.0, 0.2543], ["H", 0.1667, 0.1667, 0.2543], ["H", 0.3333, 0.5, 0.2543], ["H", 0.5, 0.8333, 0.2543], ["H", 0.6667, 0.6667, 0.2543], ["H", 0.6667, 0.1667, 0.2543], ["H", 0.8333, 0.5, 0.2543], ["H", 0.0, 0.8333, 0.2543], ["H", 1.0, 0.3333, 0.2543], ["O", 0.4781, 0.2498, 0.7377], ["O", 0.3073, 0.1005, 0.6974], ["O", 0.5293, 0.555, 0.9081], ["Hf", 0.3492, 0.2935, 0.7119], ["O", 0.92, 0.2103, 0.7514], ["Y", 0.1887, 0.0012, 0.7413], ["O", 0.3822, 0.2403, 0.9059], ["O", 0.1727, 0.757, 0.9067], ["Hf", 0.9953, 0.6449, 0.9323], ["O", 0.9086, 0.4503, 0.8007], ["O", 0.8517, 0.6723, 0.9092], ["O", 0.9888, 0.4956, 0.9052], ["Hf", 0.8336, 0.0017, 0.9415], ["O", 0.6161, 0.3023, 0.7953], ["Hf", 0.5018, 0.0793, 0.7081], ["O", 0.5518, 0.73, 0.6751], ["Hf", 0.1069, 0.5281, 0.7881], ["O", 0.3142, 0.1529, 0.9612], ["Y", 0.3438, 0.8161, 0.8229], ["O", 0.2096, 0.4311, 0.9072], ["Y", 0.785, 0.8163, 0.6586], ["O", 0.9999, 0.5061, 0.9609], ["O", 0.3857, 0.2182, 0.8494], ["O", 0.8375, 0.6749, 0.6336], ["O", 0.6917, 0.8169, 0.9628], ["O", 0.4763, 0.9867, 0.9625], ["O", 0.5251, 0.7519, 0.8059], ["Y", 0.2586, 0.9584, 0.6571], ["O", 0.7489, 0.4775, 0.7486], ["O", 0.9963, 0.01, 0.9603], ["O", 0.4445, 0.5332, 0.8536], ["O", 0.4746, 0.4889, 0.7398], ["O", 0.3591, 0.6931, 0.6333], ["Y", 0.7629, 0.4969, 0.8244], ["Hf", 0.5161, 0.8782, 0.6548], ["Hf", 0.5235, 0.6563, 0.7144], ["O", 0.3302, 0.6643, 0.963], ["O", 0.8707, 0.1796, 0.6323], ["O", 0.6759, 0.6001, 0.7914], ["Hf", 0.3786, 0.1342, 0.8102], ["O", 0.3047, 0.5809, 0.7081], ["Y", 0.503, 0.3238, 0.6475], ["O", 0.0497, 0.7788, 0.7453], ["O", 0.3512, 0.9284, 0.7366], ["O", 0.1939, 0.5815, 0.8295], ["Y", 0.1818, 0.7122, 0.7222], ["Y", 0.0442, 0.1388, 0.7764], ["O", 0.1017, 0.9926, 0.8942], ["Hf", 0.5512, 0.4073, 0.7693], ["Y", 0.7895, 0.3126, 0.7641], ["Y", 0.6951, 0.476, 0.7055], ["O", 0.1884, 0.3521, 0.959], ["O", 0.7334, 0.6919, 0.7093], ["Hf", 0.9825, 0.6383, 0.6519], ["Hf", 0.4772, 0.3907, 0.8749], ["O", 0.669, 0.3372, 0.9604], ["O", 0.0474, 0.5023, 0.7458], ["Hf", 0.3384, 0.8326, 0.9359], ["Y", 0.2968, 0.0241, 0.8783], ["O", 0.158, 0.3827, 0.7888], ["Hf", 0.0213, 0.1729, 0.6568], ["Y", 0.8525, 0.7656, 0.7514], ["O", 0.2129, 0.0731, 0.7848], ["Y", 0.169, 0.1555, 0.9285], ["Y", 0.789, 0.2793, 0.6613], ["Y", 0.1029, 0.3631, 0.7218], ["O", 0.8574, 0.9235, 0.7908], ["O", 0.1335, 0.7993, 0.6277], ["O", 0.9712, 0.9822, 0.7406], ["O", 0.1981, 0.2391, 0.7398], ["O", 0.8447, 0.6598, 0.9619], ["O", 0.6579, 0.4304, 0.8641], ["O", 0.6704, 0.8754, 0.6297], ["O", 0.9431, 0.2572, 0.6893], ["O", 0.1693, 0.3367, 0.6312], ["Hf", 0.698, 0.6643, 0.9368], ["O", 0.5928, 0.2608, 0.6847], ["O", 0.744, 0.8391, 0.9109], ["O", 0.2036, 0.2978, 0.684], ["O", 0.65, 0.0478, 0.6832], ["O", 0.3224, 0.1493, 0.6308], ["O", 0.8479, 0.7152, 0.8369], ["O", 0.4689, 0.0169, 0.7987], ["O", 0.469, 0.9952, 0.6301], ["O", 0.6394, 0.1054, 0.7398], ["O", 0.2664, 0.955, 0.8349], ["O", 0.1002, 0.7631, 0.6835], ["Y", 0.3687, 0.5185, 0.8109], ["O", 0.612, 0.83, 0.7368], ["Y", 0.8026, 0.0452, 0.718], ["Y", 0.9995, 0.3448, 0.9328], ["O", 0.3913, 0.7869, 0.8638], ["O", 0.8617, 0.492, 0.681], ["O", 0.7344, 0.8637, 0.8536], ["O", 0.8277, 0.1587, 0.9609], ["O", 0.4885, 0.4961, 0.6298], ["Y", 0.3368, 0.5095, 0.6573], ["Hf", 0.7247, 0.7827, 0.8155], ["Hf", 0.3574, 0.5313, 0.9374], ["O", 0.8991, 0.0001, 0.6824], ["O", 0.3856, 0.8985, 0.6834], ["O", 0.9963, 0.0043, 0.6328], ["O", 0.6795, 0.3327, 0.6287], ["O", 0.9942, 0.4901, 0.6316], ["O", 0.4269, 0.0009, 0.9099], ["Y", 0.546, 0.7416, 0.879], ["O", 0.2801, 0.7113, 0.7771], ["O", 0.4893, 0.4523, 0.6859], ["Y", 0.4974, 0.1812, 0.9392], ["O", 0.4024, 0.347, 0.7984], ["Y", 0.4946, 0.9, 0.7651], ["Y", 0.1961, 0.5965, 0.881], ["Y", 0.8971, 0.8365, 0.8777], ["O", 0.965, 0.1428, 0.9148], ["O", 0.1627, 0.8031, 0.9591], ["O", 0.5144, 0.5283, 0.9614], ["O", 0.3933, 0.7036, 0.9138]]}, "definitions": "The barrier for holes is the channel's valence edge less the insulator's, and that for electrons is the insulator's conduction edge less the channel's. By our own rule, the glass's valence edge passes over one filled level for every 20 anions, which in oxides usually puts it 0.2 to 0.7 eV under the highest, and with nitrogen can put it further. Its conduction edge passes over up to as many empty levels that are spread over fewer than ten atoms.", "run_times": ["r²SCAN and HSE06 on the channel's crystal (4 atoms): 11 s on 16 vCPUs (Intel Xeon).", "melt, quench and vibrations of the glass with PET-MAD, 6 runs (100 atoms): 817 to 2,435 s each on 4 vCPUs (AMD EPYC, Intel Xeon).", "r²SCAN relaxation of the glass in the DFT code, 6 runs (100 atoms): 162 to 617 s each on 16 vCPUs (AMD EPYC, Intel Xeon).", "levels of the glass in the DFT code, once with HSE06 and twice with dielectric-dependent PBE0, 6 runs (100 atoms): 438 to 1,400 s each on 16 vCPUs (AMD EPYC, Intel Xeon).", "melt and quench of the insulator on the channel with PET-MAD, 10 runs (285 atoms): 632 to 1,278 s each on 16 vCPUs (AMD EPYC, Intel Xeon).", "r²SCAN relaxation of the stack in the DFT code, 10 runs (375 atoms): 491 to 1,582 s each on 16 vCPUs (AMD EPYC, Intel Xeon)."]}